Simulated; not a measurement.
{"formula": "K3WF8", "space_group": "Cmc2_1", "property": "relaxed structure and formation energy", "method": {"name": "r²SCAN+U (U = 3 eV on W)", "program": "dft", "known_error": "On oxides and halides with a U in our tests, it missed measured formation enthalpies by 0.03 eV per atom and volumes by 1% on average. Its competing phases and elements may have used any of our builds. Put on one zero, their energies agreed within 0.13 meV per atom in nine of ten, but about one magnetic run in fifty ended in another state."}, "notes": ["A learned potential took the relaxation's first steps, and DFT finished it. No distortion of lower symmetry was looked for, except any that an order of spins or orbitals brings, so the crystal may be unstable against one.", "The values with spin–orbit coupling rest on a further run, with no atom moved and the spins started along c. All the others leave it out.", "The hull is built from a list of measured and predicted phases of these elements, in the same method. Most of those were relaxed by a learned potential and then loosely by DFT, which in a few left the potential's cell as it was.", "The energies of the metals with a U, and of O₂, F₂ and Cl₂, each have a shift that is fitted to measured formation enthalpies.", "In our tests on fluorides of Cr and Co, the method favoured the metal's higher valence by about 0.2 eV per metal atom, which bears on the energy above the hull.", "A label such as K1 counts that element's sites, in the structure's order.", "The formation energy is relative to bcc K, W's fitted energy and F₂'s fitted energy.", "The formation energy isn't corrected for spin–orbit coupling.", "The gap in r²SCAN+U may be too narrow, but a U on Mo or W can also open a gap in a crystal that is really a metal.", "The magnetic orders were compared without spin–orbit coupling, which is strong on W, and can change which is lowest.", "r²SCAN+U can choose the wrong magnetic order, or give one to a crystal that really has none.", "A U can give moments to a compound with one d electron that really has none, as it does the metal SrVO₃, and VO₂, whose ions really pair.", "With a U, an order of the d orbitals can distort a crystal far more than it really does."], "caution": "Some of these results are doubtful; see the notes after them.", "structure": {"cell": {"a": 8.268, "b": 14.215, "c": 6.233}, "sites": [["K", "4a", 0, 0.1548, 0], ["K", "8b", 0.2285, 0.0769, 0.497], ["W", "4a", 0, 0.3356, 0.5053], ["F", "4a", 0, 0.0002, 0.2399], ["F", "4a", 0, 0.2014, 0.4254], ["F", "4a", 0, 0.3383, 0.1923], ["F", "4a", 0, 0.4423, 0.7031], ["F", "8b", 0.1515, 0.2807, 0.7097], ["F", "8b", 0.2011, 0.3981, 0.4204]], "relaxed_in": "r²SCAN+U (U = 3 eV on W)", "before_relaxation": {"source": "a guess, made by putting other elements into another crystal's structure, and relaxing or resizing it with learned potentials", "space_group": "P6_3mc", "cell": {"a": 8.232, "c": 6.282}, "sites": [["K", "6c", 0.1533, 0.8467, 0], ["W", "2b", "1/3", "2/3", 0.4946], ["F", "2a", 0, 0, 0.2583], ["F", "2b", "1/3", "2/3", 0.8062], ["F", "6c", 0.2013, 0.7987, 0.5775], ["F", "6c", 0.4374, 0.5626, 0.294]]}}, "values": {"formation_energy_eV_per_atom": -3.013, "energy_above_hull_meV_per_atom": 0, "band_gap_eV": 2.04, "gap_is_direct": false, "least_direct_gap_eV": 2.07, "density_g_per_cm3": 4.11, "volume_Å3_per_atom": 15.26, "magnetic_order": "ferromagnetic", "kind_of_order_is_decided_in_this_method": false, "net_moment_μB_per_formula_unit": 1.0, "band_gap_with_spin_orbit_eV": 2.02, "dimensions_of_bonding": 3, "is_polar": true, "nearest_neighbours_Å": {"W–F": 1.95, "K–F": 2.63}, "neighbours": {"K1": "10 F (8 at 2.63 to 2.87 and 2 at 3.29 Å) [1 more F at 3.64 Å]", "K2": "10 F at 2.63 to 3.25 Å [1 more F at 3.66 Å]", "W": "7 F (4 at 1.95, 2 at 1.96 and 1 at 1.97 Å)", "F1": "6 K (3 at 2.66, 2 at 2.71 and 1 at 2.74 Å)", "F2, F3 and F6": "1 W at 1.95 to 1.97 Å and 3 K at 2.63 to 2.87 Å", "F4": "1 W at 1.95 Å and 4 K (2 at 2.91 and 2 at 3.22 Å)", "F5": "1 W at 1.95 Å and 4 K (2 at 2.84 to 2.88 and 2 at 3.25 to 3.29 Å)"}, "shortest_distances_of_other_pairs_Å": {"K–K": 3.78, "K–W": 4.0}, "lowest_mixture_of_other_formulas": [{"formula": "K2WF7", "space_group": "P2_1/c", "share_of_atoms": 0.833, "formation_energy_eV_per_atom": -3.019, "structure_is_by_analogy": true}, {"formula": "KF", "space_group": "Fm-3m", "share_of_atoms": 0.167, "formation_energy_eV_per_atom": -2.939, "structure_is_from": "the Materials Project"}], "energy_above_that_mixture_meV_per_atom": -7}, "notes_on_the_results": {"notes": ["The lowest orders that were compared lie within 1 meV per magnetic atom of each other, so in this method the crystal would order only below about 10 K, if at all, unless other pairs of spins couple more strongly.", "The crystal's relaxation began in space group P6_3mc with 24 atoms in the primitive cell, and didn't keep that symmetry.", "No other structure of this formula was found to lie lower.", "The magnetic order is undecided, since the lowest states are too close to rank with confidence.", "Occupations of the d shells' natural orbitals, out of 1 for each spin, with U = 3 eV on W: W, majority 0.98, 0.31, 0.30, 0.28, 0.24 and minority 0.29 × 2, 0.27, 0.22, 0.18.", "The electrons with a U may settle in several states, and this is the lowest that a search found in this cell. The orbitals with a U have less symmetry than the starting structure, and the atoms were free to follow.", "The band gap is indirect, from the zone-boundary point k = (0, 1, 0) to a point near k = (0, 0, 0.33). Both edges of the gap belong to the majority spin. The least direct gap within one spin lies at the zone-boundary point k = (0, 1, 0). Here k is in the reciprocal axes of the conventional cell."]}, "run_times": {"relaxation_and_ground_state": ["The learned potential PET-MAD, first guess at the structure, which DFT may not use (24 atoms): 18 s on 4 vCPUs (AMD EPYC).", "r²SCAN+U single point (24 atoms, 36 k-points, spin-polarised): 49 s on 4 vCPUs (AMD EPYC).", "r²SCAN+U search for the lowest filling of the orbitals, 3 runs (24 atoms, spin-polarised, light settings): from 19 s (9 k-points) to 11 min (12 k-points) on 4 vCPUs, summing to 14 min.", "r²SCAN+U single point, 13 runs (24 atoms): from 14 s (16 k-points, spin-polarised, light settings) to 96 s (36 k-points, spin-polarised) on 4 vCPUs, summing to 8.4 min.", "r²SCAN+U single point, 5 runs (48 atoms, spin-polarised, light settings): from 9 s (12 k-points) to 17 s (16 k-points) on 16 vCPUs (AMD EPYC), summing to 68 s.", "r²SCAN+U relaxation, 5 runs (24 atoms, spin-polarised): from 15 s (36 k-points, 7 steps) to 37 s (120 k-points, 2 steps) on 16 vCPUs, summing to 2.0 min.", "r²SCAN+U single point with band energies, 3 runs (24 atoms, spin-polarised): from 14 s (24 k-points, bands at 17 k-points) to 45 s (120 k-points, bands at 71 k-points) on 16 vCPUs (AMD EPYC), summing to 84 s.", "r²SCAN+U+SOC single point with band energies (24 atoms, 24 k-points, bands at 17 k-points): 25 s on 16 vCPUs (AMD EPYC).", "Together these used 2.9 vCPU-hours."]}}